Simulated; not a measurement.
{"formula": "TmCuS2", "space_group": "Pnma", "property": "orbital make-up of the electronic states", "method": {"name": "r²SCAN, with Löwdin's projections of the states", "program": "our DFT code", "known_error": "In our tests on 61 crystals, our DFT code and VASP agreed within 0.05 eV on a centre and 1 point on a share nine times in ten, but another choice of orbitals often changes a share by 10 to 60% of itself, and typically moves a centre by 0.1 eV, or by 0.3 for an early metal's d and 0.7 for a metal's p."}, "notes": ["Our DFT code projects the states on free atoms' orbitals, made orthogonal by Löwdin's method, and our own script averages over energy, so counts and shares are approximate.", "A shell's centre is the mean energy of the middle 80% of its filled states, over all its element's atoms, and its marks are the means around their 10% and 90% points. Its count includes its share of the bonds, so a formally empty shell has one too.", "Energies are from the valence-band top, and states are counted down to −12 eV, or −17 for Tm 5d and S 3p. A shell may have gaps between its marks, so its centre is a mean and needn't be a level. Weight in a distant band can pull a mark far out, and the centre too.", "The shares of the highest filled and the lowest empty state are means over any states that are degenerate with them. Those within 0.3 eV can differ, since a flatter band nearby can outweigh that state.", "The rest of the states lies in shells that aren't named, such as most elements' outer s, or in no orbital, as between the atoms. Most metals' empty p shells aren't projected on, so their neighbours' counts and shares take in part of that weight.", "The d shell of Tm is wide enough to take in part of the neighbours' states, so its weight in the filled states can be too high.", "The remaining notes are on the crystal's structure and ground state.", "Tm is calculated as trivalent, with its 4f electrons held in the core, so their moment and levels are left out. Its PAW file is pslibrary's, regenerated with an added f projector that was set by agreement with VASP.", "Tm's empty 4f level may really lie below the conduction band, and narrow the gap.", "r²SCAN puts Cu's and Ag's filled d levels too high, so such a compound's gap is typically 0.6 to 1.1 eV too narrow, and can close."], "structure": {"cell": {"a": 13.21, "b": 3.896, "c": 6.201}, "sites": [["Tm", "4c", 0.1342, 0.25, 0.0001], ["Cu", "4c", 0.455, 0.25, 0.8798], ["S", "4c", 0.2948, 0.25, 0.7391], ["S", "4c", 0.4602, 0.25, 0.2575]], "relaxed_in": "r²SCAN", "starting_structure": "a calculated one from the Materials Project"}, "values": {"filled_shells": {"Tm 5d": {"electrons_per_atom": 1.9, "centre_eV": null, "lower_mark_eV": null, "upper_mark_eV": -1.0}, "Cu 3d": {"electrons_per_atom": 9.7, "centre_eV": -1.85, "lower_mark_eV": -3.7, "upper_mark_eV": -0.6}, "S 3p": {"electrons_per_atom": 4.8, "centre_eV": -3.33, "lower_mark_eV": -5.2, "upper_mark_eV": -0.8}}, "shares_within_0.3_eV_of_the_valence_band_top_percent": {"S 3p": 51, "Cu 3d": 44, "Tm 5d": 3, "the rest": 2}, "shares_within_0.3_eV_of_the_conduction_band_bottom_percent": {"Tm 5d": 66, "S 3p": 9, "Cu 3d": 6, "the rest": 19}, "shares_of_the_highest_filled_state_percent": {"S 3p": 55, "Cu 3d": 43, "Tm 5d": 1, "the rest": 1}, "shares_of_the_lowest_empty_state_percent": {"Tm 5d": 66, "S 3p": 8, "Cu 3d": 6, "the rest": 21}}, "ground_state": {"method": "r²SCAN", "program": "our DFT code", "energy_above_hull_meV_per_atom": 0, "magnetic_order_without_4f_moments": "none"}, "notes_on_the_results": {"notes": ["Part of Tm 5d lies far down, among the s bands, which pull its lower mark down to −12.9 eV, and can pull its centre too, which comes out at −4.36 eV, so neither is given as a value.", "The remaining notes are on the crystal's structure and ground state.", "The crystal's relaxation began in space group P2_12_12_1 with 16 atoms in the primitive cell, and ended within 0.03 Å of the higher symmetry of space group Pnma."]}, "run_times": {"this_property": ["Our DFT code, r²SCAN single point with density of states (16 atoms, 84 k-points, 630-point k-mesh for the density of states): 28 s on 16 vCPUs (AMD EPYC)."]}}